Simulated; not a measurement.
{"formula": "Mg(OH)F", "space_group": "Pnma", "property": "lattice thermal conductivity", "of": {"temperature_K": 300}, "method": {"name": "the phonons' Boltzmann equation with three-phonon, four-phonon and isotope scattering, and wave-like tunnelling between branches, on forces from r²SCAN", "program": "The DFT code, and phono3py 4.13, with our own scripts for the force constants, the four-phonon rates and the isotopes' scattering", "known_error": "In our test of r²SCAN near 300 K on 44 crystals that are bonded in three dimensions, it lay typically 13% above single crystals' measured values and 50% above polycrystals', and one in ten was off by a factor of 2. None of those was a metal or a magnet, or held hydrogen. Our first tests had four-phonon rates from the quartic constants alone. With this record's method, on r²SCAN's or r²SCAN+rVV10's forces from the DFT code, 68 crystals' conductivities near 300 K lay a median of 12% above their measured values, and missed them by a factor of 1.3 on average. Most of those have no molecular ion."}, "notes": ["The conductivity is a mean over directions, for the perfect lattice as it is at 0 K, whether or not that survives to this temperature.", "The force constants were fitted to the forces in 86 randomly displaced supercells, with Born charges found by perturbation theory with r²SCAN.", "The strongest bonds set the cubic forces' share, which says little of a loosely held atom.", "The carriers' medians are weighted by the heat that each mode carries, and that of the free path needn't be the product of the other two. These medians follow whichever modes still carry the heat, so more scattering can raise them.", "The carriers' speed along a direction is only its part that way, and the figures that name no direction are of the mean.", "Branches are counted from the lowest at each wavevector.", "The phonons' mesh has 585 wavevectors, and a listed mode's share of the heat is that of all its equivalent wavevectors together. The modes nearest Γ also stand for the longer waves that the mesh misses, so their shares, and those of the lowest frequencies, depend on the mesh.", "Tunnelling between branches is in the conductivity, and is left out of the shares of the heat and of the medians.", "The crystal is taken as perfectly ordered, and any mixing of its elements on one kind of site, as in a solid solution, would usually lower the conductivity, and greatly if their masses differ widely.", "Hydrogen's zero-point motion is large, and its effect on the force constants is left out. In our test, r²SCAN gave LiH 1.5 times its measured conductivity, and NaH 3 times a pressed pellet's.", "Wavevectors q are in the reciprocal axes of the conventional cell.", "The remaining notes are on the crystal's structure and ground state.", "The gap in r²SCAN is typically 20 to 30% too narrow, by our tests."], "values": {"conductivity_W_per_m_K": 12, "conductivity_by_axis_W_per_m_K": {"a": 9.8, "b": 20, "c": 7.8}, "isotopically_pure_conductivity_W_per_m_K": 12, "conductivity_in_100_nm_grains_W_per_m_K": 9.5, "conductivity_by_axis_within_one_100_nm_grain_W_per_m_K": {"a": 7.2, "b": 16, "c": 5.4}, "frequency_below_which_heat_is_carried_in_100_nm_grains_cm-1": {"50%": 146, "90%": 311}, "percent_of_heat_by_the_lowest_three_branches_in_100_nm_grains": 46, "lattice_thermal_diffusivity_mm2_per_s": 4.0, "isochoric_heat_capacity_MJ_per_m3_K": 3.08, "heat_carriers": {"median_free_path_nm": 17, "median_speed_km_per_s": 3.7, "median_lifetime_ps": 4.5, "percent_of_heat_capacity_that_carries_half_the_heat": 3.0}, "heat_carriers_along_the_best_direction": {"median_speed_km_per_s": 3.0, "median_lifetime_ps": 3.4, "percent_of_heat_capacity_that_carries_half_the_heat": 3.6}, "heat_carriers_along_the_worst_direction": {"median_speed_km_per_s": 2.5, "median_lifetime_ps": 7.6, "percent_of_heat_capacity_that_carries_half_the_heat": 0.72}, "frequency_below_which_heat_is_carried_cm-1": {"50%": 126, "90%": 286}, "percent_of_heat_by_frequency_cm-1": {"0 to 50": 13, "50 to 100": 25, "100 to 150": 22, "150 to 200": 16, "200 to 250": 10, "250 to 300": 6, "300 to 350": 3, "350 to 400": 1, "over 400": 4}, "percent_of_heat_by_branch": {"1": 20, "2": 17, "3": 17, "4": 8, "5": 7, "6": 3, "7 to 48": 28}, "modes_that_carry_the_most_heat": [{"branch": 1, "at": "q = (1/5, 0, 1/9)", "equivalent_wavevectors": 4, "frequency_cm-1": 40, "speed_km_per_s": 3.8, "lifetime_ps": 50, "percent_of_heat": 1.9}, {"branch": 3, "at": "q = (0, 0, 1/9)", "equivalent_wavevectors": 2, "frequency_cm-1": 49, "speed_km_per_s": 5.9, "lifetime_ps": 32, "percent_of_heat": 1.9}, {"branch": 3, "at": "q = (1/5, 0, 0)", "equivalent_wavevectors": 2, "frequency_cm-1": 50, "speed_km_per_s": 7.6, "lifetime_ps": 22, "percent_of_heat": 1.6}, {"branch": 3, "at": "q = (0, 1/13, 0)", "equivalent_wavevectors": 2, "frequency_cm-1": 67, "speed_km_per_s": 7.8, "lifetime_ps": 15, "percent_of_heat": 1.6}, {"branch": 1, "at": "q = (1/5, 1/13, 1/9)", "equivalent_wavevectors": 8, "frequency_cm-1": 52, "speed_km_per_s": 3.8, "lifetime_ps": 22, "percent_of_heat": 1.6}, {"branch": 3, "at": "q = (0, 1/13, 1/9)", "equivalent_wavevectors": 4, "frequency_cm-1": 78, "speed_km_per_s": 7.1, "lifetime_ps": 10, "percent_of_heat": 1.4}, {"branch": 2, "at": "q = (1/5, 0, 0)", "equivalent_wavevectors": 2, "frequency_cm-1": 30, "speed_km_per_s": 4.5, "lifetime_ps": 51, "percent_of_heat": 1.3}, {"branch": 3, "at": "q = (1/5, 1/13, 0)", "equivalent_wavevectors": 4, "frequency_cm-1": 82, "speed_km_per_s": 7.0, "lifetime_ps": 9.9, "percent_of_heat": 1.3}], "heat_capacity_weighted_anharmonic_linewidth_percent_of_frequency": 1.5, "cubic_forces_at_classical_thermal_displacements_percent_of_harmonic": 19, "four_phonon_percent_of_heat_carrying_phonons_scattering": 6, "tunnelling_percent_of_conductivity": 4}, "structure": {"cell": {"a": 10.104, "b": 3.083, "c": 4.614}, "sites": [["Mg", "4c", 0.1321, 0.25, 0.0072], ["O", "4c", 0.4528, 0.25, 0.2823], ["H", "4c", 0.4349, 0.25, 0.0777], ["F", "4c", 0.2923, 0.25, 0.7474]], "relaxed_in": "r²SCAN", "starting_structure": "a measured one from the Crystallography Open Database"}, "ground_state": {"method": "r²SCAN", "program": "dft", "energy_above_hull_meV_per_atom": 0, "magnetic_order": "none"}, "notes_on_the_results": {"notes": ["The isotopes' scattering is by Tamura's formula, with each atom's density of modes from our own sum over 20,833 wavevectors, in place of phono3py's widths.", "The four-phonon rates are our own sum of the golden rule. Beside the quartic constants, their amplitude has the cubic ones in second order, which cancel much of the quartic term where stiff bonds swing.", "Resonances, which the three-phonon rates already count, are subtracted from the four-phonon ones, and a rate that then falls below zero is set to zero.", "The conductivity would be 7% higher without four-phonon scattering, and 1% lower in the relaxation-time approximation.", "Our own correction for the longest sound waves, which phono3py's mesh samples poorly, gives 9% of the conductivity.", "The grains' walls are taken to scatter every phonon. The conductivity in grains includes 0.49 W/(m K) of tunnelling, which was calculated again with the walls' scattering added to the modes' widths. The values by axis within one grain include tunnelling.", "Tunnelling isn't calculated again for the mean values without four-phonon scattering and with one isotope of each element, but is held at 0.48 W/(m K).", "By the fitted force constants, the lowest optical mode at Γ is 88 cm⁻¹, moving the atoms mostly along c, with 63% of its kinetic energy on F, 24% on Mg and 11% on O; and the lowest mode of the waves that double the cell, at q = (1/2, 0, 0), is 63 cm⁻¹, moving the atoms mostly along c, with 40% of its kinetic energy on F, 37% on Mg and 21% on O. A mode can be low because its atoms are heavy, so these shares needn't show which atom is held most loosely.", "A separate calculation of its harmonic spectrum, by frozen waves, found no imaginary mode at its own wavevectors."]}, "run_times": {"this_property": ["Drawing of randomly displaced supercells: 2 s on 4 vCPUs (AMD EPYC).", "r²SCAN single point, 68 runs: from 5 s (80 atoms, 6 k-points) to 11 s (80 atoms, 2×2×2 k-mesh) on 16 vCPUs (AMD EPYC), summing to 9.3 min.", "r²SCAN single point, 22 runs: from 12 s (48 atoms, 8 k-points) to 16 s (48 atoms, 12 k-points) on 4 vCPUs (AMD EPYC), summing to 5.4 min.", "r²SCAN DFPT permittivity and Born charges with their ground state (16 atoms, 64 k-points, further k-points of its own for the field's response): 9 s on 16 vCPUs (AMD EPYC).", "phono3py and our own script, phonon Boltzmann transport with three-phonon scattering and randomly sampled four-phonon processes, after a fit of force constants to given forces (16 atoms, 585 three-phonon q-points): 40 min on 16 vCPUs (AMD EPYC).", "Together these used 14 vCPU-hours."]}}